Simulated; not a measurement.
{"formula": "YbNi4Tl", "space_group": "F-43m", "property": "optical response and colour of a metal", "method": {"name": "r²SCAN", "program": "dft", "known_error": "In our tests on 21 metals, its reflectance near 633 nm missed the measured one by 4 percentage points in the median, but by 19 to 28 in copper, TiN and AuAl₂, and in an earlier test by 38 in VN."}, "notes": ["The spectrum is that of independent particles, without local fields or spin–orbit coupling. The free electrons' damping isn't calculated, but taken as 0.1 eV. The transitions between bands are smeared by 0.1 eV, and their lifetimes, which would smooth peaks and dips, are left out.", "A reflectance is a flat surface's at normal incidence, and the colour is that of its mirror reflection in daylight. They and ε are means over polarisations. The film is free-standing and has that mean ε, and the sunlight is AM1.5G. The sphere is far smaller than the wavelength, and a value for a range is a mean over photon energy. The dip is the lowest clear local minimum from 390 to 750 nm, and its place is only rough.", "These are the figures of the magnetic order that is given, and can change much with that order. The plasma energy and colour can be far off if the moments are false. Correlation, which makes the electrons of a narrow f band heavier, is left out, so the real plasma energies are probably lower. r²SCAN misplaces the f levels of Yb, so the transitions from or to them are unreliable.", "The lowest plasmon is taken as the first energy at which ε₁ rises through zero with an ε₂ under 2, or under 5 if that zero is sharp. The strongest peak of energy loss can lie far higher. Over 8 eV ε₁ often grazes zero, so the plasmon can be many eV wide, and another zero could have counted. Its energy hasn't been tested against measurement.", "The remaining notes are on the crystal's structure and ground state.", "r²SCAN binds trivalent Yb too weakly, by about 0.6 eV for each Yb atom beyond its usual error, and divalent YbCl₂ by 0.4, in our tests against measurement. It also puts Yb's filled 4f levels too high, which narrows the gap of a compound of divalent Yb or closes it."], "caution": "The crystal's structure or ground state is in some doubt; see the notes after the results.", "structure": {"cell": {"a": 6.99}, "sites": [["Yb", "4a", 0, 0, 0], ["Ni", "16e", 0.6243, 0.6243, 0.6243], ["Tl", "4c", 0.25, 0.25, 0.25]], "relaxed_in": "r²SCAN", "starting_structure": "a calculated one from the Alexandria database"}, "values": {"unscreened_plasma_energy_of_free_electrons_eV": 3.1, "lowest_plasmon_eV": 9.63, "interband_onset_eV": null, "reflectance_percent": {"450 nm": 40, "550 nm": 56, "633 nm": 66, "650 nm": 66}, "permittivity_at_633_nm": {"ε1": -11, "ε2": 16}, "dip_in_reflectance": {"wavelength_nm": 420, "reflectance_percent": 39}, "interband_ε2": {"0.5 eV": 86, "0.75 eV": 68, "1 eV": 41, "1.25 eV": 44, "1.5 eV": 32, "2 eV": 15, "3 eV": 10, "5 eV": 6.3}, "plasmonic_quality_−ε1/ε2_at_633_nm": 0.65, "colour_CIELAB": {"L*": 80, "a*": 4, "b*": 16, "C*": 17}, "sunlight_absorbed_by_an_opaque_piece_percent": 39, "daylight_through_a_10_nm_film_percent": 35, "absorption_of_a_small_sphere_in_water_um2_per_um3": {"400 to 700 nm": 21, "700 to 1350 nm": 4.0}, "mean_interband_ε2_from_800_to_2500_nm": 53}, "ground_state": {"method": "r²SCAN", "program": "dft", "energy_above_hull_meV_per_atom": 24, "magnetic_order": "ferromagnetic", "kind_of_order_is_decided_in_this_method": false}, "notes_on_the_results": {"notes": ["The mean ε₁ first rises through zero at 0.37 eV, but with an ε₂ of 105 that is too damped to count as a plasmon. The lowest zero that is sharp, or has little loss, is the plasmon at 9.63 eV.", "Up to 8 eV, the mean ε₂ of the transitions between bands has local peaks of 15 at 3.8 eV and 8.6 at 6.0 eV. It is already over 1 at 0.3 eV, the lowest energy that is looked at, so no onset is given. A clear window, in which it stays under 1 just above the plasmon, is looked for only where the plasmon lies under 5 eV.", "Between 0.5 and 5 eV, a small sphere of it in water absorbs with its most prominent peak at 4.88 eV, where its cross-section for each volume is 79 μm² per μm³ and ε is −2.2 + 6.3i. The sphere's plasmon needs ε₁ near −3.5 and a small ε₂.", "The remaining notes are on the crystal's structure and ground state.", "The magnetic order is undecided, since the lowest states are too close to rank with confidence. DFT often gives a metal weak moments that the real one lacks, so this one's may not be real.", "Spin–orbit coupling takes the ground state's density of states at the Fermi level from 0.81 to 1.37 per eV per atom. So large a change may come from a sharp peak, and is then unreliable."]}, "run_times": {"this_property": ["r²SCAN single point with independent-particle optics (6 atoms, 1,024 k-points, 52 empty bands, k·p interpolation between the k-points, spin-polarised): 6.4 min on 4 vCPUs (Intel Xeon)."]}}